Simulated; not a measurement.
{"formula": "Ta2N", "space_group": "P-31m", "property": "orbital make-up of the electronic states", "method": {"name": "r²SCAN, with Löwdin's projections of the states", "program": "our DFT code", "known_error": "In our tests on 61 crystals, our DFT code and VASP agreed within 0.05 eV on a centre and 1 point on a share nine times in ten, but another choice of orbitals often changes a share by 10 to 60% of itself, and typically moves a centre by 0.1 eV, or by 0.3 for an early metal's d and 0.7 for a metal's p."}, "notes": ["Our DFT code projects the states on free atoms' orbitals, made orthogonal by Löwdin's method, and our own script averages over energy, so counts and shares are approximate.", "A shell's centre is the mean energy of the middle 80% of its filled states, over all its element's atoms, and its marks are the means around their 10% and 90% points. Its count includes its share of the bonds, so a formally empty shell has one too.", "What a shell has below the lowest energy that is counted, as in the 2s bands of N, O and F, is left out, so its count can be short.", "Energies are from the Fermi level, and states are counted down to −12 eV. A shell may have gaps between its marks, so its centre is a mean and needn't be a level. Weight in a distant band can pull a mark far out, and the centre too.", "Densities of states are of both spins, and are converged to about 5%, except beside narrow peaks and in dips. Those at the Fermi level are averaged over about 0.1 eV, so beside a steep edge they take in its tail.", "The rest of the states lies in shells that aren't named, such as most elements' outer s, or in no orbital, as between the atoms. Most metals' empty p shells aren't projected on, so their neighbours' counts and shares take in part of that weight.", "These states are calculated without spin–orbit coupling, which would split Ta 5d."], "structure": {"cell": {"a": 5.292, "c": 4.928}, "sites": [["Ta", "6k", 0.3333, 0, 0.2466], ["N", "1a", 0, 0, 0], ["N", "2d", "1/3", "2/3", 0.5]], "relaxed_in": "r²SCAN", "starting_structure": "a calculated one from the Materials Project"}, "values": {"filled_shells": {"Ta 5d": {"electrons_per_atom": 3.7, "centre_eV": -3.34, "lower_mark_eV": -7.5, "upper_mark_eV": -1.0}, "N 2p": {"electrons_per_atom": 4.1, "centre_eV": -6.96, "lower_mark_eV": -8.5, "upper_mark_eV": -4.4}}, "states_at_the_fermi_level_per_eV_per_atom": 0.29, "mean_states_per_eV_per_atom_in_ranges_from_the_fermi_level": {"−1.5 to 0 eV": 0.32, "−0.3 to 0 eV": 0.3, "0 to 0.3 eV": 0.34, "0 to 1.5 eV": 0.5}, "shares_at_the_fermi_level_percent": {"Ta 5d": 88, "N 2p": 4, "the rest": 8}, "states_at_the_fermi_level_per_eV_per_atom_of_its_element": {"Ta 5d": 0.39, "N 2p": 0.036}}, "ground_state": {"method": "r²SCAN", "program": "our DFT code", "energy_above_hull_meV_per_atom": 0, "magnetic_order": "none"}, "notes_on_the_results": {"notes": ["Within 1.5 eV of the Fermi level the density of states, per eV and atom and averaged over about 0.1 eV, is highest (0.63) at +1.15 eV. Within 1.5 eV of the Fermi level it is lowest (0.25) at −0.85 eV."]}, "run_times": {"this_property": ["Our DFT code, r²SCAN single point with density of states (9 atoms, 448 k-points, 2,548-point k-mesh for the density of states): 23 s on 16 vCPUs (AMD EPYC)."]}}